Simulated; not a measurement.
{"material": "amorphous In₃₄Mg₃₀Zn₂₅Ga₁₁ oxide", "nominal_atomic_percent": {"Ga": 4.94, "In": 15.28, "Mg": 13.48, "O": 55.06, "Zn": 11.24}, "how_its_cells_were_made": "The learned potential PET-MAD-S 1.6 cooled 6 melts of about 99 atoms (starting temperature 3000 to 3300 K) at 68 to 220 K/ps, with its pressure corrected to DFT's, to 45% of their starting temperature, and then to 300 K in a few ps. VASP, in r²SCAN+rVV10 without spin, then relaxed each glass's atoms and volume at 0 K. Springs kept the hot anions from pairing. So fast a quench leaves more disorder than a real glass has, and the composition may really crystallise or unmix.", "cell": "Number 2 of 6. One cell's values scatter about the glass's.", "atoms_in_the_cell": {"Ga": 5, "In": 15, "Mg": 14, "O": 55, "Zn": 11}, "structure": {"method": "A learned potential's quench, last relaxed in r²SCAN+rVV10 by our DFT code.", "cubic_cell_side_angstrom": 10.759, "positions_angstrom": {"Ga": [[3.78, 9.21, 3.8], [9.72, 3.75, 0.25], [6.38, 2.21, 7.77], [4.96, 7.61, 8.62], [3.1, 1.18, 5.31]], "In": [[3.18, 0.54, 1.91], [8.06, 8.35, 9.78], [2.85, 8.88, 0.08], [6.37, 4.99, 3.53], [0.9, 3.88, 5.54], [5.92, 10.46, 9.91], [7.01, 4.92, 8.71], [2.01, 5.59, 7.93], [0.54, 10.51, 5.01], [0.33, 7.3, 4.3], [3.44, 3.94, 2.98], [0.45, 8.98, 8.23], [5.25, 2.46, 0.32], [1.84, 3.24, 10.42], [10.72, 6.5, 0.27]], "Mg": [[5.53, 7.58, 1.29], [8.36, 7.25, 2.5], [4.19, 5.43, 10.61], [6.55, 10.26, 2.11], [9.82, 6.53, 7.44], [0.8, 1.68, 7.78], [7.28, 4.6, 0.91], [8.37, 9.9, 4.31], [5.73, 10.17, 6.43], [3.2, 9.07, 7.01], [8.29, 1.9, 5.08], [8.53, 10.17, 7.18], [3.53, 6.6, 5.43], [8.83, 1.0, 9.73]], "O": [[5.07, 9.38, 8.2], [7.25, 8.74, 3.14], [5.65, 3.35, 2.26], [2.46, 10.65, 3.98], [6.81, 6.18, 1.83], [6.68, 6.97, 8.81], [2.01, 1.54, 9.29], [5.18, 1.58, 9.07], [3.83, 0.23, 6.66], [1.42, 7.71, 1.03], [10.27, 9.17, 3.61], [7.37, 9.24, 5.91], [6.59, 8.97, 0.45], [1.43, 3.91, 3.51], [4.63, 8.57, 5.29], [8.59, 5.06, 7.36], [9.44, 0.32, 5.61], [10.42, 0.19, 8.52], [2.39, 7.55, 4.09], [6.77, 1.08, 0.69], [6.89, 1.06, 6.49], [0.57, 4.54, 0.72], [3.98, 8.52, 2.1], [1.39, 1.62, 5.87], [8.73, 5.15, 10.3], [4.07, 2.52, 4.57], [4.56, 5.31, 4.4], [7.65, 0.83, 3.44], [5.84, 4.37, 10.38], [6.94, 3.39, 4.77], [9.34, 8.01, 0.65], [2.94, 4.63, 9.46], [5.71, 3.89, 7.41], [7.76, 10.32, 8.99], [0.19, 6.06, 5.92], [1.48, 10.41, 1.08], [0.52, 6.74, 8.88], [10.11, 6.24, 2.72], [9.7, 3.44, 4.79], [10.37, 2.45, 9.98], [2.36, 9.42, 8.87], [7.7, 6.3, 4.53], [7.92, 2.63, 8.79], [3.6, 7.08, 7.43], [1.26, 9.03, 6.28], [4.32, 7.35, 10.34], [8.76, 3.43, 1.78], [4.03, 10.66, 0.06], [4.89, 0.14, 3.1], [3.69, 5.5, 1.67], [3.22, 2.54, 1.19], [9.27, 8.32, 7.98], [2.74, 4.78, 6.18], [0.54, 3.66, 7.65], [9.58, 0.29, 0.74]], "Zn": [[5.9, 1.92, 3.69], [8.39, 4.73, 5.46], [10.5, 9.46, 1.6], [9.51, 3.53, 8.17], [8.47, 1.47, 1.81], [4.58, 3.99, 5.91], [10.3, 4.3, 3.02], [2.66, 6.91, 2.3], [0.57, 0.56, 10.38], [3.5, 0.49, 8.72], [6.62, 7.88, 4.85]]}}, "density": {"method": "The volume that VASP's r²SCAN+rVV10 gave after the learned potential's quench.", "known_error": "It was 4% from the measured density (root mean square) in 45 oxide glasses and dense films.", "g_per_cm3": 5.35}, "thermal_conductivity": {"method": "Calculated by the harmonic theory of Allen and Feldman, in r²SCAN+rVV10 without spin, by our plane-wave PAW DFT code. That relaxed the cell's atoms again at its volume, to 0.003 eV/Å, and found its force constants by perturbation theory, at 500 eV and Γ. They were interpolated to 4×4×4 wavevectors, with the long-ranged forces of the Born charges. A mode's diffusivity sums its couplings to the others by the heat flux, and we gave that sum's delta function a Gaussian's standard deviation of 1.1 meV, which is four spacings of the lower half of the modes. The modes have Bose–Einstein statistics, and the structure is frozen at every temperature. Anharmonicity, the long free paths of sound waves, any electrons' heat and a film's interfaces are left out.", "known_error": "It usually reads low, and it failed its check on films. For about 55 bulk oxide glasses at room temperature, it gave a median 0.8 of the measured value, and 0.65 to 1.1 for eight in ten. About a quarter of those were measured as diffusivities, which we multiplied by our own heat capacities. For 19 oxide and nitride films the median was 0.8 too, but that range was 0.5 to 1.6, and it predicted the changes between one laboratory's films no better than assuming none. In–Zn and In–Ga–Zn oxides read 0.45 to 0.75, and no oxide of Hf or Zr could be checked. Other temperatures are nearly unchecked, and the cold values can be much lower still, as Si₃N₄'s was at 100 K.", "at_300_k_w_per_m_k": 0.822, "along_x_y_and_z_at_300_k_w_per_m_k": [0.836, 0.842, 0.788], "by_temperature_w_per_m_k": {"100 K": 0.444, "150 K": 0.596, "200 K": 0.701, "250 K": 0.773, "300 K": 0.822, "400 K": 0.881, "500 K": 0.912, "600 K": 0.931}}, "dielectric_response": {"method": "Perturbation theory in r²SCAN+rVV10 by our DFT code, on a shifted 2×2×2 mesh, with the ions' part from the harmonic modes at Γ. One soft mode can dominate that part in a cell.", "known_error": "These weren't themselves checked against measurements. In 356 oxide cells both constants were a median 2% above those of a method in VASP, whose static constant erred by about 25% against measured oxides. That one was 1.6 to 1.8 times too high for five of nine films with much La or Zr, and only 0.4 to 0.6 of the four highest measured constants, those of Nb₂O₅, SrTa₂O₆, LaLuO₃ and a bismuth borate.", "electronic_dielectric_constant": 3.89, "static_dielectric_constant": 14.5, "mean_born_charges_e": {"Ga": 2.72, "In": 3.1, "Mg": 2.04, "O": -2.03, "Zn": 2.1}}, "notes_on_the_results": {"remarks": ["2 of the 6 melts showed Bragg peaks at first, and ended amorphous only when cooled again, faster."]}, "run_times": ["r²SCAN+rVV10 relaxation, perturbation theory with a field and Allen–Feldman sums in our DFT code (100 atoms): 571 s on 16 vCPUs (AMD EPYC)."]}